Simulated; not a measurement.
{"formula": "Ca3Mg2Au2P4", "space_group": "P-3m1", "property": "orbital make-up of the electronic states", "method": {"name": "r²SCAN, with Löwdin's projections of the states", "program": "our DFT code", "known_error": "In our tests on 61 crystals, our DFT code and VASP agreed within 0.05 eV on a centre and 1 point on a share nine times in ten, but another choice of orbitals often changes a share by 10 to 60% of itself, and typically moves a centre by 0.1 eV, or by 0.3 for an early metal's d and 0.7 for a metal's p."}, "notes": ["Our DFT code projects the states on free atoms' orbitals, made orthogonal by Löwdin's method, and our own script averages over energy, so counts and shares are approximate.", "A shell's centre is the mean energy of the middle 80% of its filled states, over all its element's atoms, and its marks are the means around their 10% and 90% points. Its count includes its share of the bonds, so a formally empty shell has one too.", "Energies are from the Fermi level, and states are counted down to −12 eV, or −17 for P 3p. A shell may have gaps between its marks, so its centre is a mean and needn't be a level. Weight in a distant band can pull a mark far out, and the centre too.", "Densities of states are of both spins, and are converged to about 5%, except beside narrow peaks and in dips. Those at the Fermi level are averaged over about 0.1 eV, so beside a steep edge they take in its tail.", "The rest of the states lies in shells that aren't named, such as most elements' outer s, or in no orbital, as between the atoms. Most metals' empty p shells aren't projected on, so their neighbours' counts and shares take in part of that weight.", "The empty d shell of Ca is projected on for the shares, and not for the counts.", "The d shell of Ca is wide enough to take in part of the neighbours' states, so its weight at the Fermi level can be too high.", "These states are calculated without spin–orbit coupling, which would split Au 5d."], "caution": "The crystal's structure or ground state is in some doubt; see the notes after the results.", "values": {"filled_shells": {"Au 5d": {"electrons_per_atom": 9.6, "centre_eV": -5.92, "lower_mark_eV": -7.2, "upper_mark_eV": -4.0}, "P 3p": {"electrons_per_atom": 4.8, "centre_eV": -3.57, "lower_mark_eV": -6.6, "upper_mark_eV": -2.0}}, "states_at_the_fermi_level_per_eV_per_atom": 0.012, "mean_states_per_eV_per_atom_in_ranges_from_the_fermi_level": {"−1.5 to 0 eV": 0.053, "−0.3 to 0 eV": 0.017, "0 to 0.3 eV": 0.042, "0 to 1.5 eV": 0.32}, "shares_at_the_fermi_level_percent": {"P 3p": 44, "Ca 3d": 16, "Au 5d": 15, "the rest": 26}, "states_at_the_fermi_level_per_eV_per_atom_of_its_element": {"Ca 3d": 0.007, "Au 5d": 0.01, "P 3p": 0.015}}, "structure": {"cell": {"a": 4.253, "c": 14.888}, "sites": [["Ca", "1a", 0, 0, 0], ["Ca", "2c", 0, 0, 0.266], ["Mg", "2d", "1/3", "2/3", 0.4369], ["Au", "2d", "1/3", "2/3", 0.8673], ["P", "2d", "1/3", "2/3", 0.1342], ["P", "2d", "1/3", "2/3", 0.6148]], "relaxed_in": "r²SCAN", "starting_structure": "a calculated one, made by putting other elements into a structure from the Materials Project or the Crystallography Open Database and relaxing it with the learned potential PET-OMat"}, "ground_state": {"method": "r²SCAN", "program": "our DFT code", "energy_above_hull_meV_per_atom": 2, "magnetic_order": "none"}, "notes_on_the_results": {"notes": ["Within 1.5 eV of the Fermi level the density of states, per eV and atom and averaged over about 0.1 eV, is highest (0.56) at +0.85 eV. It stays above half of that from +0.38 to +1.23 eV. Within 1.5 eV of the Fermi level it is lowest (0.004) at +0.05 eV.", "The remaining notes are on the crystal's structure and ground state.", "The ground state's bands, in r²SCAN, touch or overlap only slightly, and that functional can close a real gap."]}, "run_times": {"this_property": ["Our DFT code, r²SCAN single point with density of states, 2 runs (11 atoms, 192 k-points, 1,620-point k-mesh for the density of states): 15 s each on 16 vCPUs (AMD EPYC).", "Of these, the runs added for the analysis of the shells (methods run: r²SCAN) used 4.0 vCPU-minutes.", "Of these, the runs added for the analysis of the Fermi level (methods run: r²SCAN) used 4.0 vCPU-minutes.", "A calculation may also rest on runs that weren't added for it."]}}